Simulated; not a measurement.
{"film": "amorphous In–Ga–Zn oxide (In:Ga:Zn = 3:1:2)", "atoms_in_a_cell": {"In": 36, "Ga": 12, "Zn": 24, "O": 96}, "method": "Plane-wave PAW calculations in our DFT code, on periodic amorphous cells of about 72 metal atoms, which a learned potential quenched and r²SCAN relaxed. The other methods are single points there, and the nuclei are at rest. DD-PBE0 has 1/ε∞ of exact exchange, and HISS is a double range-separated hybrid. DD-RSH-CAM has Thomas and Fermi's range here, counting the d shells, which isn't fitted to ε(q) as the published method's is. In the gaps that share is 0.26 and that range 1.28 Å⁻¹, while for ε∞ DD-PBE0's share is 1.11 over r²SCAN's ε∞ of the cell. The structures are from the one k-point (¼, ¼, ¼), and the levels and masses from a 2×2×2 mesh that includes Γ. Permittivities are by perturbation theory, with the field on a shifted 2×2×2 mesh. The middle of the smooth cutoff is at 540 eV, or 510 in the hybrids and 570 in TASK, and the ageing's trials were at 330.", "film's_making": "The film is modelled by 7 cubic, periodic and stoichiometric cells of 168 atoms, with no surface and no hydrogen of their own. A learned potential cooled each from a melt, at 10 K/ps from 1,900 to 700 K, at no pressure. 1 more of this film's cells was dropped for beginning to crystallise. r²SCAN relaxed the cells to zero pressure, though a cube keeps a shear stress of about 1 GPa, and aged them: it put a vacancy (neutral, and +2) or a proton at each O, or a hydride beside each metal atom, relaxed, undid that and relaxed again, and kept any form that was over 0.04 eV lower with no O–O or metal–metal bond. A wider search can still find lower ones. A sputtered or ALD film isn't made so, and its structure may differ.", "definitions": "The gap is from the highest filled level to the lowest empty one. The former is a localised tail state, so it isn't a Tauc gap. An edge's zero is the electrostatic potential within 0.5 Å of the O nuclei, less the free atom's, as a mean. It depends on the PAW datasets, so only changes between films in one method mean anything. Those aren't band offsets, since the zero moves with O's neighbours, as a core level does. The mass is the mean of three at the conduction band's minimum, with no carriers. The ions' part is harmonic and at fixed strain, and one soft mode can raise it greatly, so a film's is its cells' median. A metal atom is bonded to each O within 2.65 Å for In, 2.4 for Ga and 2.5 for Zn. The number of atoms that a state is spread over is the inverse of the sum of their shares' squares. Bragg strength is the mean of the three largest |⟨exp(ik·r)⟩|², and crystal-like atoms are counted by Steinhardt's q₆, each for the more ordered of the cations and the anions. A cell that passed 0.35 or 25% was dropped.", "known_errors": "In one cell of InGaZnO₄, Γ alone gave gaps within 0.05 eV (1.1%) of this mesh's in r²SCAN, TASK, HSE06, PBE0, DD-RSH-CAM and G₀W₀, and finer meshes raised r²SCAN's ε∞ by 0.4%. G₀W₀'s gap there, at Γ, was 21% wider from HSE06 than from r²SCAN. Before any ageing, eight cells of InGaZnO₄ that were three times as large had mean gaps at Γ 11 ± 4% narrower in r²SCAN and 7 ± 2% in HSE06 than eight of this size (with standard errors). So the gap isn't converged in size, probably since a larger cell holds a deeper tail state. In r²SCAN those cells were 1.3 ± 0.8% denser, and their mean bonds 0.1 to 0.2% longer. For ten cells drawn at random across the films, r²SCAN in VASP (at 600 eV, with its own PAW datasets) gave gaps at Γ 1.2 to 2.7% narrower than our DFT code's, and pressures of 0.8 to 1.1 GPa, which our DFT code's stiffnesses turn into 0.8 to 1.2% more volume. With harder datasets, at 750 eV and Γ alone, one of them had −0.6 GPa.", "lab_check": "Against measured films, r²SCAN's densities of InGaZnO₄, In₂O₃ and Ga₂O₃ were 2.3% off and the peaks of six bond lengths 0.9% (root mean squares), within our bars of 5 and 2%. Ten measured gaps, of eight compositions from In:Ga:Zn 1:0:1 to Ga₂O₃, were compared with the nearest of ours. On average HSE06's were 21% too narrow, which misses our bar of 15%, r²SCAN's 56%, TASK's 25% and those of G₀W₀ on r²SCAN 6%, while HISS's were 8% too wide, DD-PBE0's 9% and DD-RSH-CAM's 34%. A measured gap is an extrapolated onset, which leaves out the tail states that set these. HSE06's changes with composition were off by 18% of the measured changes (0.14 eV), within our bar of 50%. With no bar set, for InGaZnO₄ and Ga₂O₃ the root of DD-PBE0's ε∞ was 3 to 5% under the refractive index at 620 to 980 nm, and that ε∞ with the ions' part was 1 and 10% over the static permittivity. The masses and edges weren't checked.", "cell": 2, "structure_in_r²SCAN": {"cube's_side_Å": 12.8724, "positions_Å": ["In 4.649 3.908 1.641", "In 9.037 4.699 5.347", "In 0.525 0.870 3.302", "In 7.146 12.381 3.649", "In 1.721 7.588 0.459", "In 2.175 8.027 3.542", "In 12.683 11.859 7.768", "In 12.753 5.860 4.810", "In 12.382 10.028 4.056", "In 11.556 11.883 0.458", "In 7.605 7.488 6.708", "In 11.283 2.507 6.514", "In 3.669 0.870 3.640", "In 2.482 11.947 0.359", "In 7.567 9.019 2.062", "In 1.297 3.989 11.162", "In 9.864 7.346 3.667", "In 5.030 8.954 4.710", "In 3.763 4.242 9.010", "In 10.797 4.440 9.025", "In 5.803 0.809 1.185", "In 2.806 1.438 6.663", "In 2.829 11.227 8.970", "In 12.016 6.033 12.182", "In 2.348 10.869 5.266", "In 11.050 8.242 9.691", "In 2.453 7.320 9.709", "In 5.702 3.012 11.415", "In 0.711 8.524 7.223", "In 7.101 10.278 8.597", "In 5.787 1.158 8.343", "In 10.048 11.367 10.470", "In 4.222 9.549 11.504", "In 0.536 9.710 11.084", "In 9.017 7.320 12.771", "In 6.970 2.706 3.766", "Ga 7.147 5.290 1.091", "Ga 0.625 2.347 8.491", "Ga 8.280 1.620 6.098", "Ga 3.249 6.006 6.052", "Ga 7.734 3.904 8.492", "Ga 11.887 8.670 1.379", "Ga 0.837 4.507 1.579", "Ga 11.515 1.807 10.809", "Ga 8.221 10.223 5.091", "Ga 11.044 2.850 3.644", "Ga 11.858 2.447 0.936", "Ga 4.934 7.435 1.471", "Zn 5.232 3.845 6.118", "Zn 5.657 6.442 8.582", "Zn 3.334 1.179 10.418", "Zn 10.611 12.620 5.152", "Zn 8.077 11.321 0.424", "Zn 4.626 10.565 2.278", "Zn 8.154 0.623 11.578", "Zn 9.580 0.714 8.603", "Zn 5.235 11.698 6.202", "Zn 2.358 2.075 0.659", "Zn 7.531 9.118 11.165", "Zn 10.123 4.917 1.772", "Zn 8.488 2.407 1.206", "Zn 0.945 5.162 7.660", "Zn 9.161 3.703 11.764", "Zn 10.246 10.331 7.197", "Zn 5.642 5.834 4.215", "Zn 5.529 12.100 11.028", "Zn 8.615 6.346 9.769", "Zn 2.362 4.000 4.056", "Zn 0.743 12.853 11.060", "Zn 10.835 7.176 6.899", "Zn 5.668 6.442 11.479", "Zn 4.173 8.664 7.650", "O 6.096 10.251 10.537", "O 10.204 2.852 1.990", "O 6.656 12.534 12.540", "O 12.630 8.085 12.618", "O 0.690 8.538 2.186", "O 2.597 3.679 1.922", "O 7.488 7.074 1.335", "O 1.131 5.552 3.183", "O 4.124 10.052 6.351", "O 0.623 11.190 12.636", "O 0.481 8.229 9.465", "O 5.381 1.090 10.378", "O 8.310 9.363 0.052", "O 11.891 5.018 1.107", "O 7.592 2.135 7.777", "O 7.103 3.678 1.923", "O 3.629 11.558 10.945", "O 3.361 9.915 3.659", "O 5.063 12.435 2.729", "O 9.880 0.912 6.684", "O 6.409 10.682 4.900", "O 11.685 0.021 11.232", "O 6.137 8.363 7.987", "O 11.340 9.856 10.971", "O 8.935 11.845 4.665", "O 9.328 6.776 5.797", "O 3.851 10.491 0.555", "O 11.623 1.333 4.599", "O 8.435 9.614 6.826", "O 10.738 2.585 12.264", "O 8.816 9.670 9.694", "O 6.180 11.999 7.843", "O 8.844 4.337 9.975", "O 4.728 2.244 6.955", "O 5.006 2.341 3.049", "O 10.255 6.526 8.682", "O 7.291 11.036 2.095", "O 2.311 8.527 11.576", "O 12.162 4.657 10.636", "O 3.620 12.651 5.492", "O 1.095 9.048 5.137", "O 5.981 3.697 9.408", "O 3.234 0.362 8.537", "O 10.373 6.961 11.276", "O 11.439 8.905 7.680", "O 2.607 7.405 7.473", "O 4.385 6.295 10.005", "O 0.482 2.070 10.284", "O 9.513 3.914 7.271", "O 6.865 4.368 5.130", "O 8.887 5.108 0.227", "O 0.848 11.447 9.718", "O 7.489 7.147 11.063", "O 10.732 11.779 8.457", "O 6.381 7.399 5.078", "O 0.802 11.782 4.075", "O 2.121 1.991 4.611", "O 4.628 2.234 0.260", "O 3.626 7.338 4.843", "O 1.302 5.602 12.712", "O 5.827 4.826 12.602", "O 12.742 2.939 2.682", "O 2.255 0.761 12.015", "O 4.490 5.326 7.331", "O 11.522 11.039 5.808", "O 10.380 7.627 1.571", "O 9.020 2.644 4.663", "O 11.728 7.784 4.361", "O 5.443 5.771 2.233", "O 2.320 0.530 1.987", "O 3.338 3.196 10.777", "O 3.510 9.263 9.369", "O 2.242 3.009 7.955", "O 12.147 0.663 1.505", "O 8.488 12.713 9.897", "O 9.598 12.088 12.510", "O 12.422 3.728 7.793", "O 4.098 4.686 4.746", "O 0.665 3.027 0.150", "O 5.081 7.926 12.579", "O 7.562 1.088 2.299", "O 6.827 1.001 5.157", "O 9.235 5.424 3.364", "O 5.551 8.791 2.577", "O 1.479 10.691 7.262", "O 7.734 2.372 12.214", "O 8.667 8.994 3.826", "O 11.489 10.365 2.039", "O 12.665 6.580 6.818", "O 1.838 5.289 9.425", "O 1.669 5.045 5.818", "O 7.417 5.792 8.084", "O 10.685 2.190 9.241", "O 3.158 7.293 1.833", "O 0.195 1.014 7.285", "O 11.328 4.165 4.982"], "greatest_shear_stress_from_being_held_cubic_GPa": 1.2}, "network_in_r²SCAN": {"percent_of_atoms_by_their_number_of_bonds": {"In": {"4": 3, "5": 47, "6": 50}, "Ga": {"4": 50, "5": 42, "6": 8}, "Zn": {"4": 83, "5": 17}, "O": {"3": 33, "4": 67}}, "bonds'_quartiles_Å": {"In–O": [2.119, 2.173, 2.232], "Ga–O": [1.844, 1.895, 1.953], "Zn–O": [1.938, 1.984, 2.024]}, "percent_of_linked_polyhedra_that_share": {"a corner": 78, "an edge": 22, "a face": 0}, "radius_of_a_cell's_widest_void_to_the_nuclei_Å": 2.6, "Bragg_strength": 0.19, "percent_of_crystal-like_atoms": 6, "mean_Bader_charges_e": {"In": 1.93, "Ga": 1.94, "Zn": 1.3, "O": -1.29}}, "edge_states_in_HSE06": {"highest_filled": {"atoms_that_it_is_spread_over": 24, "percent_on": {"In": 2, "Ga": 1, "Zn": 14, "O": 83}}, "lowest_empty": {"atoms_that_it_is_spread_over": 146, "percent_on": {"In": 31, "Ga": 5, "Zn": 13, "O": 50}}}, "warnings_on_these_values": ["permittivities: soft_polar_mode"], "values": {"gap, in eV": {"r²SCAN": 1.08, "TASK": 1.97, "HSE06": 2.16, "HISS": 3.06, "DD-PBE0": 2.94, "DD-RSH-CAM": 3.75, "G₀W₀ on r²SCAN": 2.53}, "valence edge against a reference at the O atoms, in eV": {"r²SCAN": -10.17, "TASK": -10.67, "HSE06": -10.99, "HISS": -12.0, "DD-PBE0": -11.47, "DD-RSH-CAM": -12.31}, "conduction edge against a reference at the O atoms, in eV": {"r²SCAN": -9.09, "TASK": -8.7, "HSE06": -8.83, "HISS": -8.94, "DD-PBE0": -8.53, "DD-RSH-CAM": -8.56}, "electron's effective mass, in m₀": {"r²SCAN": 0.209, "TASK": 0.262, "HSE06": 0.236}, "optical permittivity ε∞": {"r²SCAN": 4.35, "DD-PBE0": 3.92}, "ions' part of the static permittivity": {"r²SCAN": 12.2}, "density, in g/cm³": {"r²SCAN": 6.29}, "mean In–O bond, in Å": {"r²SCAN": 2.183}, "mean Ga–O bond, in Å": {"r²SCAN": 1.921}, "mean Zn–O bond, in Å": {"r²SCAN": 2.001}, "mean number of bonds of In": {"r²SCAN": 5.47}, "mean number of bonds of Ga": {"r²SCAN": 4.58}, "mean number of bonds of Zn": {"r²SCAN": 4.17}, "mean number of bonds of O": {"r²SCAN": 3.67}}, "ageing_in_r²SCAN": {"trials": 360, "of_which_lowered_the_cell": 0, "lower_forms_taken": 0, "each_cell's_fall_in_energy_eV": [0.0], "like_trials_afterwards_at_random_sites": 24, "falls_of_over_0.04_eV_in_those": []}, "note_on_the_runs": "A run of the ageing, or of its test, holds dozens to hundreds of relaxations, of which only the longest gives the steps and atoms below. A figure in a warning there is one run's.", "run_times": ["anneals by molecular dynamics, and relaxations with a learned potential, and not DFT, 7 runs (168 atoms): 125 to 1,118 s each on one shared H100.", "r²SCAN relaxation of the atoms and the volume, in our DFT code (168 atoms): 13 s on one H200.", "r²SCAN relaxations that age the cell, in our DFT code (168 atoms): 1,193 s on one H200.", "permittivities by perturbation theory, in r²SCAN and then DD-PBE0, in our DFT code (168 atoms): 172 s on one H200.", "single points in r²SCAN, TASK, HSE06, HISS, DD-PBE0, DD-RSH-CAM, with the search for lower states, in our DFT code (168 atoms): 189 s on one H200.", "G₀W₀ on r²SCAN, in our DFT code (168 atoms): 43 s on one H200.", "effective masses by perturbation theory, in r²SCAN, TASK and HSE06, in our DFT code (168 atoms): 29 s on one H200.", "r²SCAN relaxations that test the cell's ageing, in our DFT code (169 atoms): 115 s on one H200."]}